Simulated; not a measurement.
{"formula": "ThRh3", "space_group": "Pm-3m", "property": "a structure, formation energy and energy above competing phases from up to four learned potentials", "method": {"name": "a look by learned potentials, starting from the crystal as relaxed in r²SCAN", "program": "UPET 0.3.1; MACE 0.3.16; ASE 3.30", "run_in": "the learned potential PET-MAD", "as_run": ["Learned potentials relaxed the crystal again, with its symmetry kept, so the structure and all values here come from their relaxations and not from DFT's. They give no moments and no gap. This is PET-MAD's structure."], "in_general": "Up to four learned potentials, and not DFT, relax the crystal, its elements and its likeliest competing phases: PET-MAD 1.6 and PET-OMATPES, which learned r²SCAN, and PET-OMat and MACE-MPA-0, which learned PBE. The first that suits it gives the values. None has dispersion or tells magnetic orders apart. For nine in ten dense, nonmagnetic crystals, volume was within 1% of r²SCAN's, and energy above competing phases within 25 meV per atom. ASE relaxes each structure, and our own scripts compare their energies. A gas is taken as a solid, with a fixed correction to r²SCAN's gas in the potentials that learned that functional."}, "notes": ["potential | learned from | space group | volume (Å³ per atom) | formation energy (eV per atom) | height above the lowest mixture (meV per atom) | height above the formula's lowest other listed structure (meV per atom)", "Fixed settings of the potentials' relaxations of a crystal and its competing phases, unless a run says otherwise: BFGS moves the atoms and the cell together, in steps of up to 0.15 Å, until the forces are under 0.003 eV/Å or ten energies in a row lie within 0.04 meV per atom. It stops after 300 steps, or fewer in a cell of over 20 atoms, and has then settled only if its energy moved by under 2 meV per atom in the last fifth of those steps."], "values": {"volume_in_a_learned_potential_at_its_own_relaxed_structure_in_Å³_per_atom": 17.3, "formation_energy_in_a_learned_potential_at_its_own_relaxed_structures_in_eV_per_atom": -0.775, "energy_above_competing_phases_in_a_learned_potential_at_its_own_relaxed_structures_in_meV_per_atom": -26}, "structure": {"cell": {"a": 4.103}, "sites": [["Th", "1a", 0, 0, 0], ["Rh", "3c", 0, 0.5, 0.5]], "relaxed_in": "r²SCAN", "starting_structure": "a measured one from the Crystallography Open Database"}, "notes_on_the_results": {"notes": ["Learned potentials relaxed the crystal again, with its symmetry kept, so the structure and all values here come from their relaxations and not from DFT's. They give no moments and no gap. This is PET-MAD's structure.", "Relaxed ThRh₃: space group Pm-3m, 4 atoms in the primitive cell, 17.30 Å³ per atom, 12.97 g/cm³", "{\"group\": \"Pm-3m\", \"cell\": {\"a\": 4.106}, \"sites\": [[\"Th\", \"1a\", 0, 0, 0], [\"Rh\", \"3c\", 0, 0.5, 0.5]]}", "Neighbours: Th has 12 Rh at 2.90 Å [cuboctahedron]. Rh has 4 Th at 2.90 Å and 8 Rh at 2.90 Å [cuboctahedron].", "PET-MAD | r²SCAN | Pm-3m | 17.30 | −0.775 | −26 | −40", "PET-OMATPES | r²SCAN | Pm-3m | 17.37 | −0.732 | −40 | −39", "PET-OMat | PBE | Pm-3m | 17.59 | −0.692 | −39 | −45", "MACE-MPA-0 | PBE | Pm-3m | 17.73 | −0.725 | −54 | −62", "Each potential's energies are on its own scale. It relaxed the elements too, and the listed phases that were likeliest to compete: 5 compounds of other formulas and 2 other structures of this formula. In PET-MAD the energy above these competing phases is −26 meV per atom, which is the height above the mixture.", "In each potential, the lowest mixture is 56% Th₂Rh₇ (structure by analogy, space group R-3m) and 44% Th₂Rh₅ (structure by analogy, space group Cmmm), by atoms. In each potential, the formula's lowest other listed structure is ThRh₃ (structure by analogy, space group R-3m).", "Relaxing the crystal took 2 steps in PET-MAD, 2 steps in PET-OMATPES (from PET-MAD's result), 2 steps in PET-OMat and 3 steps in MACE-MPA-0."]}, "run_times": {"this_calculation": ["The learned potentials MACE-MPA-0, PET-MAD, PET-OMat and PET-OMATPES, relaxation in each, 12 runs: from 11 s (4 atoms) to 36 s (36 atoms) on 4 vCPUs (AMD EPYC), summing to 4.8 min."]}}